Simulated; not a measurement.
{"formula": "C22H26F6N6O8PtS2", "space_group": "P-1", "property": "orbital make-up of the electronic states", "method": {"name": "r²SCAN+rVV10, with Löwdin's projections of the states", "program": "our DFT code", "known_error": "In our tests on 61 crystals, our DFT code and VASP agreed within 0.05 eV on a centre and 1 point on a share nine times in ten, but another choice of orbitals often changes a share by 10 to 60% of itself, and typically moves a centre by 0.1 eV, or by 0.3 for an early metal's d and 0.7 for a metal's p."}, "notes": ["Our DFT code projects the states on free atoms' orbitals, made orthogonal by Löwdin's method, and our own script averages over energy, so counts and shares are approximate.", "A shell's centre is the mean energy of the middle 80% of its filled states, over all its element's atoms, and its marks are the means around their 10% and 90% points. Its count includes its share of the bonds, so a formally empty shell has one too.", "Energies are from the valence-band top, and states are counted down to −12 eV. A shell may have gaps between its marks, so its centre is a mean and needn't be a level. Weight in a distant band can pull a mark far out, and the centre too.", "The shares of the highest filled and the lowest empty state are means over any states that are degenerate with them. Those within 0.3 eV can differ, since a flatter band nearby can outweigh that state.", "The rest of the states lies in shells that aren't named, such as most elements' outer s, or in no orbital, as between the atoms. Most metals' empty p shells aren't projected on, so their neighbours' counts and shares take in part of that weight.", "These states are calculated without spin–orbit coupling, which would split Pt 5d.", "The remaining notes are on the crystal's structure and ground state.", "In a crystal of molecules, the gap in r²SCAN+rVV10 was typically 35 to 45% narrower than by G₀W₀ in our tests.", "With spin–orbit coupling a gap in r²SCAN+rVV10 is usually too narrow, so it needn't be nearer the real one than the gap without."], "caution": "Some of these results are doubtful; see the notes after them.", "values": {"filled_shells": {"N 2p": {"electrons_per_atom": 3.8, "centre_eV": -6.02, "lower_mark_eV": -10.2, "upper_mark_eV": -1.7}, "H 1s": {"electrons_per_atom": 0.6, "centre_eV": -6.1, "lower_mark_eV": -10.4, "upper_mark_eV": -3.3}, "Pt 5d": {"electrons_per_atom": 8.4, "centre_eV": -2.18, "lower_mark_eV": -6.9, "upper_mark_eV": -0.4}, "C 2p": {"electrons_per_atom": 2.6, "centre_eV": -5.33, "lower_mark_eV": -9.9, "upper_mark_eV": -1.7}, "O 2p": {"electrons_per_atom": 4.6, "centre_eV": -4.02, "lower_mark_eV": -8.0, "upper_mark_eV": -1.6}, "S 3p": {"electrons_per_atom": 1.4, "centre_eV": -6.79, "lower_mark_eV": -10.5, "upper_mark_eV": -5.0}, "F 2p": {"electrons_per_atom": 5.1, "centre_eV": -6.61, "lower_mark_eV": -10.1, "upper_mark_eV": -4.7}}, "shares_within_0.3_eV_of_the_valence_band_top_percent": {"N 2p": 43, "Pt 5d": 40, "C 2p": 9, "O 2p": 7, "the rest": 1}, "shares_within_0.3_eV_of_the_conduction_band_bottom_percent": {"C 2p": 66, "N 2p": 21, "H 1s": 2, "O 2p": 2, "the rest": 8}, "shares_of_the_highest_filled_state_percent": {"N 2p": 43, "Pt 5d": 40, "C 2p": 8, "O 2p": 7, "the rest": 1}, "shares_of_the_lowest_empty_state_percent": {"C 2p": 65, "N 2p": 21, "H 1s": 3, "O 2p": 2, "the rest": 9}}, "structure": {"cell": {"a": 7.681, "b": 9.507, "c": 10.12, "alpha": 96.37, "beta": 103.27, "gamma": 98.98}, "sites": [["N", "2i", 0.1757, 0.867, 0.9926], ["N", "2i", 0.2117, 0.0934, 0.1557], ["N", "2i", 0.3305, 0.6897, 0.9277], ["H", "2i", 0.0931, 0.678, 0.6466], ["H", "2i", 0.1104, 0.3758, -0.0023], ["H", "2i", 0.1955, 0.4663, 0.5032], ["H", "2i", 0.2173, 0.1809, 0.2245], ["H", "2i", 0.3158, 0.5888, 0.8753], ["H", "2i", 0.3396, 0.7634, 0.5405], ["H", "2i", 0.3938, 0.5294, 0.1465], ["H", "2i", 0.3608, 0.9184, 0.7657], ["H", "2i", 0.4375, 0.5743, 0.3965], ["H", "2i", 0.4519, 0.7366, 0.9948], ["H", "2i", 0.4234, 0.214, 0.4238], ["H", "2i", 0.4655, 0.0122, 0.6594], ["H", "2i", 0.4574, 0.6895, 0.6793], ["Pt", "1a", 0, 0, 0], ["C", "2i", 0.0075, 0.6598, 0.8324], ["C", "2i", 0.015, 0.3665, 0.3093], ["C", "2i", 0.03, 0.172, 0.6738], ["C", "2i", 0.1287, 0.3981, 0.1078], ["C", "2i", 0.1803, 0.7437, 0.9217], ["C", "2i", 0.1761, 0.4493, 0.3926], ["C", "2i", 0.2874, 0.4832, 0.1916], ["C", "2i", 0.3117, 0.5083, 0.3334], ["C", "2i", 0.3543, 0.0358, 0.1726], ["C", "2i", 0.4625, 0.7817, 0.624], ["C", "2i", 0.4744, 0.9214, 0.7168], ["O", "2i", 0.2504, 0.4187, 0.7572], ["O", "2i", 0.3148, 0.2187, 0.8816], ["O", "2i", 0.3528, 0.9204, 0.0857], ["O", "2i", 0.3617, 0.2199, 0.6494], ["S", "2i", 0.2667, 0.2674, 0.749], ["F", "2i", 0.0303, 0.7964, 0.4524], ["F", "2i", 0.0195, 0.0293, 0.6631], ["F", "2i", 0.0824, 0.79, 0.2508]], "relaxed_in": "r²SCAN+rVV10", "starting_structure": "a measured one from the Crystallography Open Database"}, "ground_state": {"method": "r²SCAN+rVV10", "program": "our DFT code", "energy_above_hull_meV_per_atom": 309, "magnetic_order": "none"}, "notes_on_the_results": {"notes": ["What a shell has below the lowest energy that is counted, as in the 2s bands of N, O and F, is left out, so its count can be short. That limit may run through a band here, so the marks and centres of N 2p, H 1s, S 3p and F 2p may depend on it.", "The remaining notes are on the crystal's structure and ground state.", "The ground state's band edges weren't searched for again with spin–orbit coupling, so its gap with that may be too wide."]}, "run_times": {"this_property": ["Our DFT code, r²SCAN+rVV10 single point with density of states (71 atoms, 36 k-points, 288-point k-mesh for the density of states): 5.9 min on 16 vCPUs (Intel Xeon)."]}}